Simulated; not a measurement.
{"formula": "K4Sn9", "space_group": "P2_1/c", "property": "Bader charges", "method": {"name": "r²SCAN, with Bader's analysis of the density", "program": "our DFT code", "known_error": "In our tests on over 100 crystals, our DFT code's and VASP's mean charges of an element differed by 0.01 e in the median, and by about 0.3 e at most, in perchlorates, where our DFT code's match a calculation with all the electrons."}, "notes": ["Sites are numbered by element in the order of the structure's list, and are given only where an element's atoms differ by 0.05 e or more.", "A Bader charge is not an oxidation state: in a salt it's usually smaller, and in an alloy it also counts how the atoms share the space.", "Our own script averages the atoms' charges, and gives any maximum of the density on a bond between two like atoms of a non-metal or metalloid to those atoms.", "The values leave out spin–orbit coupling.", "The remaining notes are on the crystal's structure and ground state.", "The gap in r²SCAN is typically 20 to 30% too narrow, by our tests."], "structure": {"cell": {"a": 14.457, "b": 8.478, "c": 16.472, "beta": 94.58}, "sites": [["K", "4e", 0.013, 0.0622, 0.3843], ["K", "4e", 0.1113, 0.0331, 0.1399], ["K", "4e", 0.338, 0.0724, 0.5459], ["K", "4e", 0.4243, 0.0688, 0.2358], ["Sn", "4e", 0.1095, 0.6822, 0.2957], ["Sn", "4e", 0.1461, 0.7364, 0.4725], ["Sn", "4e", 0.1675, 0.1026, 0.9242], ["Sn", "4e", 0.2066, 0.1103, 0.7509], ["Sn", "4e", 0.246, 0.5761, 0.8518], ["Sn", "4e", 0.3194, 0.6785, 0.2422], ["Sn", "4e", 0.3209, 0.5623, 0.5264], ["Sn", "4e", 0.3725, 0.0971, 0.8725], ["Sn", "4e", 0.4203, 0.7434, 0.4053]], "relaxed_in": "r²SCAN", "starting_structure": "a measured one from the Crystallography Open Database"}, "values": {"mean_charges_e": {"K": 0.79, "Sn": -0.35}, "charges_of_unlike_sites_e": {"Sn1": -0.4, "Sn2": -0.5, "Sn3": -0.31, "Sn4": -0.36, "Sn5": -0.4, "Sn6": -0.29, "Sn7": -0.26, "Sn8": -0.24, "Sn9": -0.4}, "mean_basin_volumes_Å3": {"K": 25.8, "Sn": 44.1}}, "ground_state": {"method": "r²SCAN", "program": "our DFT code", "energy_above_hull_meV_per_atom": 0, "magnetic_order": "none"}, "run_times": {"this_property": ["Our DFT code, r²SCAN single point with Bader charges (52 atoms, 24 k-points): 2.1 min on 16 vCPUs (Intel Xeon)."]}}